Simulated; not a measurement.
{"series": "Wet etching by H₂O₂, as an oxidant, with 3 further water molecules: Si(OH)–SiH₃, with SiH₃ or GeH₃ on the centre", "what_changes": "the number of GeH₃ groups on the centre", "about": "These values are gathered from the members' own records, and the series may have further members that aren't given here. A pair of members is compared in the methods that have both. The methods disagree on it if two put it in opposite orders, each by more than any stated margin, and it's otherwise too close to tell if one is within that margin. Signs are counted likewise. A percentage is null where the mean size is within the margin. Agreement between methods doesn't show that they're right.", "quantities": [{"quantity": "the free-energy barrier at 25 °C, in kJ/mol, as the largest rise from the separate reactants, their complex or an intermediate", "methods_and_checks": ["Each cluster is a free molecule, whose name gives the bond that breaks after a dash, or as atoms 1 and 2 of its SMILES, and one step's rate isn't a film's etch rate. The functionals' values are def2-TZVPD single points by PySCF 2.15.1, in SMD water unless another continuum is named, on B3LYP-D4's structures, which a learned potential proposed, and with B3LYP-D4's vibrations. Any CCSD(T) is Psi4 1.11's DLPNO, with MP2's correction to the basis limit and ωB97M-V's solvation. The separate reactants are the cluster alone, and the etchant with its waters, each at 1 mol/L but for water, which is pure. Every method's barrier is along the path whose top is the lowest found by ωB97M-V, though it may start from a minimum beside that path, and every method's highest free energy is on that same path, which needn't be the lowest by the other methods. These calculations missed their check against measurements. ωB97M-V's barriers are 13 kJ/mol (17%) off on average for molecules in water, and order 49 of 53 clearly different pairs rightly, but its differences are about as far off as the measured ones are large. Against films' etch rates it's 27 kJ/mol (30%) off for Si, Ge and their compounds, and 44 (54%) too low for metals' oxides. It orders only 24 of 35 clear pairs of films rightly, and wrongly makes nitride faster than silica in dilute HF, and Ge slower than Si in H₂O₂.", "In our oxidations by peroxides, ωB97M-V is on average 14 kJ/mol (about 12% of the barrier) above CCSD(T) at 100 highest saddles whose O–O is over 1.7 Å, by up to 49, but on average level with it at 292 shorter ones. So a barrier with a long O–O is probably too high, and its choice between two mechanisms with unlike O–O lengths is unreliable.", "The products' complex is the lowest oxidised form that was found, which may lie further steps beyond the last saddle."], "members": [{"member": "Si(SiH₃)₂(OH)–SiH₃", "note": "Oxidation in several steps.", "ωB97M-V": 103.2, "PBE0-D3(BJ)": 89.8, "r²SCAN-D4": 67.1, "LC-ωPBE-D3(BJ)": 119.0, "CCSD(T)": 109.2, "ωB97M-V in C-PCM": 110.0}, {"member": "Si(GeH₃)(SiH₃)(OH)–SiH₃", "note": "Oxidation in several steps.", "ωB97M-V": 105.9, "PBE0-D3(BJ)": 91.1, "r²SCAN-D4": 61.6, "LC-ωPBE-D3(BJ)": 126.4, "ωB97M-V in C-PCM": 113.5}, {"member": "Si(GeH₃)₂(OH)–SiH₃", "note": "Oxidation in several steps.", "ωB97M-V": 113.4, "PBE0-D3(BJ)": 97.2, "r²SCAN-D4": 63.8, "LC-ωPBE-D3(BJ)": 135.0, "ωB97M-V in C-PCM": 113.7}], "agreement": {"margin": 4.0, "all methods": {"on_each_member's_sign": {"agree": 3, "disagree": 0}, "on_each_pair's_order": {"agree": 0, "disagree": 1, "too_close_to_tell": 2}}, "PBE0-D3(BJ) against ωB97M-V": {"on_each_member's_sign": {"agree": 3, "disagree": 0}, "on_each_pair's_order": {"agree": 2, "disagree": 0, "too_close_to_tell": 1}, "mean_difference": -14.8, "mean_absolute_difference_as_percent_of_the_mean_size": 13.8, "mean_absolute_difference_in_changes_between_members_as_percent_of_their_mean_size": 27.5}, "r²SCAN-D4 against ωB97M-V": {"on_each_member's_sign": {"agree": 3, "disagree": 0}, "on_each_pair's_order": {"agree": 0, "disagree": 0, "too_close_to_tell": 3}, "mean_difference": -43.3, "mean_absolute_difference_as_percent_of_the_mean_size": 40.3, "mean_absolute_difference_in_changes_between_members_as_percent_of_their_mean_size": 132.4}, "LC-ωPBE-D3(BJ) against ωB97M-V": {"on_each_member's_sign": {"agree": 3, "disagree": 0}, "on_each_pair's_order": {"agree": 2, "disagree": 0, "too_close_to_tell": 1}, "mean_difference": 19.3, "mean_absolute_difference_as_percent_of_the_mean_size": 18.0, "mean_absolute_difference_in_changes_between_members_as_percent_of_their_mean_size": 56.9}, "ωB97M-V in C-PCM against ωB97M-V": {"on_each_member's_sign": {"agree": 3, "disagree": 0}, "on_each_pair's_order": {"agree": 0, "disagree": 0, "too_close_to_tell": 3}, "mean_difference": 4.9, "mean_absolute_difference_as_percent_of_the_mean_size": 4.6, "mean_absolute_difference_in_changes_between_members_as_percent_of_their_mean_size": 71.6}}}, {"quantity": "the path's highest free energy above the separate reactants at 25 °C, in kJ/mol", "methods_and_checks": ["Each cluster is a free molecule, whose name gives the bond that breaks after a dash, or as atoms 1 and 2 of its SMILES, and one step's rate isn't a film's etch rate. The functionals' values are def2-TZVPD single points by PySCF 2.15.1, in SMD water unless another continuum is named, on B3LYP-D4's structures, which a learned potential proposed, and with B3LYP-D4's vibrations. Any CCSD(T) is Psi4 1.11's DLPNO, with MP2's correction to the basis limit and ωB97M-V's solvation. The separate reactants are the cluster alone, and the etchant with its waters, each at 1 mol/L but for water, which is pure. Every method's barrier is along the path whose top is the lowest found by ωB97M-V, though it may start from a minimum beside that path, and every method's highest free energy is on that same path, which needn't be the lowest by the other methods. These calculations missed their check against measurements. ωB97M-V's barriers are 13 kJ/mol (17%) off on average for molecules in water, and order 49 of 53 clearly different pairs rightly, but its differences are about as far off as the measured ones are large. Against films' etch rates it's 27 kJ/mol (30%) off for Si, Ge and their compounds, and 44 (54%) too low for metals' oxides. It orders only 24 of 35 clear pairs of films rightly, and wrongly makes nitride faster than silica in dilute HF, and Ge slower than Si in H₂O₂.", "In our oxidations by peroxides, ωB97M-V is on average 14 kJ/mol (about 12% of the barrier) above CCSD(T) at 100 highest saddles whose O–O is over 1.7 Å, by up to 49, but on average level with it at 292 shorter ones. So a barrier with a long O–O is probably too high, and its choice between two mechanisms with unlike O–O lengths is unreliable.", "The products' complex is the lowest oxidised form that was found, which may lie further steps beyond the last saddle."], "members": [{"member": "Si(SiH₃)₂(OH)–SiH₃", "ωB97M-V": 103.2, "PBE0-D3(BJ)": 89.8, "r²SCAN-D4": 67.1, "LC-ωPBE-D3(BJ)": 119.0, "CCSD(T)": 109.2, "ωB97M-V in C-PCM": 110.0}, {"member": "Si(GeH₃)(SiH₃)(OH)–SiH₃", "ωB97M-V": 105.9, "PBE0-D3(BJ)": 91.1, "r²SCAN-D4": 61.6, "LC-ωPBE-D3(BJ)": 126.4, "ωB97M-V in C-PCM": 113.5}, {"member": "Si(GeH₃)₂(OH)–SiH₃", "ωB97M-V": 113.4, "PBE0-D3(BJ)": 97.2, "r²SCAN-D4": 63.8, "LC-ωPBE-D3(BJ)": 135.0, "ωB97M-V in C-PCM": 113.7}], "agreement": {"margin": 4.0, "all methods": {"on_each_member's_sign": {"agree": 3, "disagree": 0}, "on_each_pair's_order": {"agree": 0, "disagree": 1, "too_close_to_tell": 2}}, "PBE0-D3(BJ) against ωB97M-V": {"on_each_member's_sign": {"agree": 3, "disagree": 0}, "on_each_pair's_order": {"agree": 2, "disagree": 0, "too_close_to_tell": 1}, "mean_difference": -14.8, "mean_absolute_difference_as_percent_of_the_mean_size": 13.8, "mean_absolute_difference_in_changes_between_members_as_percent_of_their_mean_size": 27.5}, "r²SCAN-D4 against ωB97M-V": {"on_each_member's_sign": {"agree": 3, "disagree": 0}, "on_each_pair's_order": {"agree": 0, "disagree": 0, "too_close_to_tell": 3}, "mean_difference": -43.3, "mean_absolute_difference_as_percent_of_the_mean_size": 40.3, "mean_absolute_difference_in_changes_between_members_as_percent_of_their_mean_size": 132.4}, "LC-ωPBE-D3(BJ) against ωB97M-V": {"on_each_member's_sign": {"agree": 3, "disagree": 0}, "on_each_pair's_order": {"agree": 2, "disagree": 0, "too_close_to_tell": 1}, "mean_difference": 19.3, "mean_absolute_difference_as_percent_of_the_mean_size": 18.0, "mean_absolute_difference_in_changes_between_members_as_percent_of_their_mean_size": 56.9}, "ωB97M-V in C-PCM against ωB97M-V": {"on_each_member's_sign": {"agree": 3, "disagree": 0}, "on_each_pair's_order": {"agree": 0, "disagree": 0, "too_close_to_tell": 3}, "mean_difference": 4.9, "mean_absolute_difference_as_percent_of_the_mean_size": 4.6, "mean_absolute_difference_in_changes_between_members_as_percent_of_their_mean_size": 71.6}}}, {"quantity": "the free energy of the whole reaction with the neutral reagent, between separate molecules with no explicit water at 25 °C, in kJ/mol", "methods_and_checks": ["Each cluster is a free molecule, whose name gives the bond that breaks after a dash, or as atoms 1 and 2 of its SMILES, and one step's rate isn't a film's etch rate. The functionals' values are def2-TZVPD single points by PySCF 2.15.1, in SMD water unless another continuum is named, on B3LYP-D4's structures, which a learned potential proposed, and with B3LYP-D4's vibrations. Any CCSD(T) is Psi4 1.11's DLPNO, with MP2's correction to the basis limit and ωB97M-V's solvation. The separate reactants are the cluster alone, and the etchant with its waters, each at 1 mol/L but for water, which is pure.", "Against eight measured equilibria, ωB97M-V's net reactions are 28 kJ/mol (109%) too favourable for the four in which HF replaces a borate's OH, and 6 (47%) off on average for the rest."], "members": [{"member": "Si(SiH₃)₂(OH)–SiH₃", "ωB97M-V": -517.2, "PBE0-D3(BJ)": -489.3, "r²SCAN-D4": -503.6, "LC-ωPBE-D3(BJ)": -505.8, "CCSD(T)": -525.8, "ωB97M-V in C-PCM": -519.5}, {"member": "Si(GeH₃)(SiH₃)(OH)–SiH₃", "ωB97M-V": -518.7, "PBE0-D3(BJ)": -490.8, "r²SCAN-D4": -505.3, "LC-ωPBE-D3(BJ)": -507.4, "CCSD(T)": -527.3, "ωB97M-V in C-PCM": -520.9}, {"member": "Si(GeH₃)₂(OH)–SiH₃", "ωB97M-V": -519.1, "PBE0-D3(BJ)": -490.8, "r²SCAN-D4": -505.4, "LC-ωPBE-D3(BJ)": -507.6, "CCSD(T)": -526.8, "ωB97M-V in C-PCM": -521.3}], "agreement": {"margin": 4.0, "all methods": {"on_each_member's_sign": {"agree": 3, "disagree": 0}, "on_each_pair's_order": {"agree": 0, "disagree": 0, "too_close_to_tell": 3}}, "PBE0-D3(BJ) against ωB97M-V": {"on_each_member's_sign": {"agree": 3, "disagree": 0}, "on_each_pair's_order": {"agree": 0, "disagree": 0, "too_close_to_tell": 3}, "mean_difference": 28.0, "mean_absolute_difference_as_percent_of_the_mean_size": 5.4, "mean_absolute_difference_in_changes_between_members_as_percent_of_their_mean_size": null}, "r²SCAN-D4 against ωB97M-V": {"on_each_member's_sign": {"agree": 3, "disagree": 0}, "on_each_pair's_order": {"agree": 0, "disagree": 0, "too_close_to_tell": 3}, "mean_difference": 13.6, "mean_absolute_difference_as_percent_of_the_mean_size": 2.6, "mean_absolute_difference_in_changes_between_members_as_percent_of_their_mean_size": null}, "LC-ωPBE-D3(BJ) against ωB97M-V": {"on_each_member's_sign": {"agree": 3, "disagree": 0}, "on_each_pair's_order": {"agree": 0, "disagree": 0, "too_close_to_tell": 3}, "mean_difference": 11.4, "mean_absolute_difference_as_percent_of_the_mean_size": 2.2, "mean_absolute_difference_in_changes_between_members_as_percent_of_their_mean_size": null}, "CCSD(T) against ωB97M-V": {"on_each_member's_sign": {"agree": 3, "disagree": 0}, "on_each_pair's_order": {"agree": 0, "disagree": 0, "too_close_to_tell": 3}, "mean_difference": -8.3, "mean_absolute_difference_as_percent_of_the_mean_size": 1.6, "mean_absolute_difference_in_changes_between_members_as_percent_of_their_mean_size": null}, "ωB97M-V in C-PCM against ωB97M-V": {"on_each_member's_sign": {"agree": 3, "disagree": 0}, "on_each_pair's_order": {"agree": 0, "disagree": 0, "too_close_to_tell": 3}, "mean_difference": -2.23, "mean_absolute_difference_as_percent_of_the_mean_size": 0.4, "mean_absolute_difference_in_changes_between_members_as_percent_of_their_mean_size": null}}}]}